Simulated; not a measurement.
{"material": "amorphous SiO₂/largely crystalline HfO₂ with an oxide layer of 75% Lu and 25% Pm", "family": "dipole layers between amorphous silica and largely crystalline hafnia", "design": {"dopant": "Pm", "codopant": "Lu", "share": 75}, "added_cations_1e14_per_cm2": {"Lu": 5.44, "Pm": 1.81}, "method": "Learned potentials made this structure. NEP89 quenched the two films, and PET-MAD relaxed them, and then, with every mass set to 25 u, melted the middle of the stack at 5000 K, held it at 3200 K for 4.5 ps, cooled it to 1400 K in 9 ps and then to 100 K, and relaxed it. r²SCAN in our DFT code at 500 eV (PAW, Γ point, dipole correction) then relaxed it for up to 12 steps, towards 0.12 eV/Å. Atoms tagged 0 stayed where the potentials put them, and those tagged 2 moved as one body. The undoped stacks' and crystalline oxides' values were calculated beforehand in our DFT code, with the same PAW files. A threshold shift is the vacuum step of a blank, which is the same stack with a layer of HfO₂, less this stack's. The learned potential is poor for open 4f shells, so it melted La in place of Pm, and only the DFT relaxation tells the two apart. There Pm is trivalent, with its 4f electrons held in the core, so their levels are left out of the gap.", "check_against_measurements": "This method missed its check: for six elements, differences between mean shifts were 0.32 V off, where 0.25 was allowed and predicting no change gives 0.44. That supports a large change's direction, and not its size. The other quantities are unchecked. No measured shift was compared for Lu. No measured shift was compared for Pm.", "limits": "There is no silicon channel, gate metal or fixed charge, and the layer was put at the interface by hand. The potentials have no explicit long-range electrostatics. PET-MAD's energies favour large dipoles more than r²SCAN's do, so it probably exaggerates differences between layers. The slab's free faces can set its gap. The melt's height is fixed by an assumed volume for each oxide, which the added thickness mostly repeats.", "note": "This is one small glass. Its step scatters from glass to glass by 0.6 to 1.2 V, depending on the layer, so only the mean of many is a prediction. A state's shares are as our DFT code divides it among the atoms, and another division would give other shares.", "caution": "Some of these results are doubtful; see the notes after them.", "zero_of_the_shifts": "The blank only adds HfO₂ to HfO₂, which should shift nothing, yet its vacuum step lies 0.26 ± 0.05 V from that of the stack with no layer, for an unknown cause. So the zero of these shifts is unsure by about that much, and those from the blank were mostly more negative than the measured ones.", "threshold_shift_of_all_cells_V": {"mean": -0.288, "standard_error": 0.068, "cells": 128, "mean_from_the_stack_with_no_layer": -0.024}, "r2SCAN": {"vacuum_step_hafnia_less_silica_eV": -2.086, "slab_gap_eV": 3.896, "highest_filled_state_shares": {"Si": 0.03, "O": 0.94, "Hf": 0.0, "Lu": 0.02, "Pm": 0.01}, "lowest_empty_state_shares": {"Si": 0.0, "O": 0.4, "Hf": 0.59, "Lu": 0.0, "Pm": 0.0}, "threshold_shift_V": 0.542, "largest_force_left_eV_per_angstrom": 0.068, "dopants": {"Lu": {"effective_coordination_number": 5.24, "oxygen_bond_angstrom": 2.223, "share_of_its_oxygens_on_Si": 0.42, "share_of_its_oxygens_on_Hf": 0.67}, "Pm": {"effective_coordination_number": 3.98, "oxygen_bond_angstrom": 2.282, "share_of_its_oxygens_on_Si": 0.62, "share_of_its_oxygens_on_Hf": 0.5}}, "Si_O_Si_bridges": 41, "oxygens_on_one_Si": 14, "O_O_bonds": 0}, "structure_from_the_learned_potentials": {"cell_angstrom": [10.5, 10.5, 29.0], "elements": "Si O Si Si Si O O O O Si O O Si O O O O O Si O O Si O O Si Si O Si O Si O O O O Si O O Si O Si O O O Si Si O Si Si Si O Si O O O Si O O O O O O O O Si O O O O O Si O O Hf O Hf O O O O O O Hf O O O Hf Hf O Hf O O Hf Hf Hf O O Hf O Hf O O Hf Hf Hf O Hf O O O Hf O O Hf Hf Hf O O O O O O Hf O O Hf O O O O O O O O O O Hf O O Hf Hf O O O O O Lu Lu Lu Pm O O O O O Lu O O Lu O O Lu Pm O O", "tags": "00001001110001000001110011011001110110111000011011000011100110111100100022121212221221212222211121112112212222112212212112211122222111111211111111111111111111111111", "positions_angstrom": [[8.664, 9.329, 6.184], [10.185, 8.838, 6.123], [7.684, 6.596, 6.037], [7.259, 2.282, 8.463], [7.652, 8.91, 11.604], [2.057, 10.131, 6.105], [5.978, 1.662, 7.67], [2.632, 6.229, 11.538], [4.744, 7.646, 11.776], [2.728, 2.313, 9.119], [9.453, 3.037, 5.191], [3.985, 9.291, 7.581], [4.941, 5.082, 6.211], [10.218, 10.23, 9.618], [10.035, 4.465, 7.44], [1.264, 8.725, 8.169], [8.048, 9.364, 7.704], [1.68, 3.224, 8.237], [7.469, 8.053, 8.504], [9.748, 3.609, 14.203], [3.604, 7.306, 9.415], [1.552, 7.366, 11.999], [6.226, 5.941, 5.694], [8.746, 0.332, 5.574], [5.18, 4.345, 9.153], [4.033, 6.567, 10.799], [8.416, 2.32, 7.348], [9.192, 0.689, 10.498], [4.09, 3.185, 9.287], [5.539, 1.998, 6.124], [4.389, 0.881, 5.853], [8.715, 5.134, 11.113], [9.985, 7.41, 9.687], [7.941, 1.37, 9.661], [3.386, 0.126, 6.895], [2.259, 1.806, 10.563], [0.482, 5.023, 9.853], [2.026, 5.938, 6.058], [8.718, 10.133, 11.637], [4.797, 9.295, 11.662], [6.683, 3.664, 9.123], [6.88, 1.986, 5.201], [7.811, 8.13, 5.436], [4.512, 8.522, 8.882], [0.859, 4.606, 8.354], [9.898, 1.867, 11.352], [0.26, 2.489, 14.844], [1.22, 8.806, 6.548], [9.946, 6.022, 10.635], [4.998, 5.318, 10.454], [9.922, 4.499, 5.811], [8.8, 5.603, 5.415], [1.813, 5.718, 7.659], [5.887, 7.891, 8.363], [6.726, 2.617, 14.919], [10.33, 0.917, 14.954], [6.299, 9.642, 12.134], [4.932, 5.23, 7.814], [3.539, 5.602, 5.592], [1.394, 8.642, 10.92], [1.686, 2.616, 14.102], [0.9, 5.006, 5.294], [4.686, 9.612, 10.063], [0.436, 8.751, 9.563], [7.604, 8.334, 10.082], [8.059, 7.738, 12.575], [4.967, 3.49, 5.9], [1.839, 7.519, 5.805], [3.717, 10.109, 12.484], [8.409, 1.913, 5.777], [7.998, 6.759, 7.652], [3.024, 1.074, 8.138], [6.261, 5.301, 22.284], [7.372, 3.551, 21.993], [5.283, 10.452, 19.502], [10.094, 0.049, 21.796], [2.224, 3.153, 18.223], [7.703, 1.802, 23.807], [0.005, 5.494, 17.883], [4.894, 1.799, 23.759], [10.093, 3.544, 21.791], [3.596, 0.048, 23.382], [3.704, 1.417, 19.76], [2.124, 0.048, 21.99], [7.374, 0.053, 21.994], [2.186, 0.085, 19.747], [1.009, 1.798, 22.273], [4.418, 10.362, 17.637], [1.011, 8.798, 22.275], [2.452, 8.8, 23.805], [2.451, 1.801, 23.798], [8.848, 3.549, 23.38], [1.01, 5.297, 22.274], [0.278, 2.161, 18.327], [0.92, 1.606, 20.153], [9.498, 8.59, 18.069], [6.261, 8.803, 22.282], [0.014, 6.205, 15.246], [0.041, 7.217, 19.225], [1.27, 5.753, 20.129], [4.845, 0.051, 21.799], [3.06, 7.155, 20.048], [2.033, 5.112, 18.062], [8.848, 0.051, 23.382], [7.705, 5.3, 23.809], [2.785, 9.871, 16.481], [10.146, 1.8, 23.752], [4.895, 5.3, 23.758], [2.123, 7.048, 21.991], [6.258, 1.802, 22.283], [8.29, 9.07, 15.515], [3.889, 8.413, 15.75], [3.597, 7.048, 23.383], [3.594, 3.548, 23.382], [9.843, 9.946, 16.356], [10.091, 7.048, 21.792], [4.894, 8.798, 23.755], [3.676, 9.082, 19.851], [2.452, 5.298, 23.804], [1.434, 0.344, 17.893], [7.842, 5.818, 15.215], [8.85, 7.049, 23.383], [7.704, 8.805, 23.809], [9.328, 0.942, 17.568], [4.648, 3.376, 19.596], [3.728, 5.328, 19.358], [4.843, 7.049, 21.799], [10.146, 5.297, 23.748], [4.843, 3.549, 21.8], [2.124, 3.55, 21.987], [10.146, 8.794, 23.751], [7.888, 5.071, 17.723], [1.16, 8.696, 20.177], [6.356, 8.789, 20.144], [3.102, 0.711, 15.21], [7.521, 8.212, 18.608], [2.098, 7.257, 18.242], [7.373, 7.052, 21.999], [9.374, 4.791, 16.124], [8.192, 4.722, 19.607], [6.207, 1.816, 19.906], [8.612, 6.713, 19.63], [9.032, 3.02, 18.965], [2.86, 5.236, 16.265], [6.34, 7.515, 17.223], [6.205, 5.286, 16.513], [5.906, 9.519, 16.142], [2.044, 7.084, 15.313], [3.466, 2.855, 15.818], [6.303, 4.822, 20.085], [1.023, 8.894, 15.985], [5.486, 3.724, 15.064], [7.82, 3.193, 16.045], [1.822, 7.95, 13.442], [8.758, 3.39, 12.292], [0.137, 6.561, 12.036], [0.301, 3.121, 16.405], [7.357, 1.882, 17.769], [6.309, 1.212, 15.715], [5.387, 3.418, 17.786], [8.929, 7.366, 14.331], [1.824, 0.718, 12.414], [6.912, 10.16, 18.056], [7.224, 2.572, 13.416]]}, "structure_after_r2SCAN": {"cell_angstrom": [10.5, 10.5, 29.0], "elements": "Si O Si Si Si O O O O Si O O Si O O O O O Si O O Si O O Si Si O Si O Si O O O O Si O O Si O Si O O O Si Si O Si Si Si O Si O O O Si O O O O O O O O Si O O O O O Si O O Hf O Hf O O O O O O Hf O O O Hf Hf O Hf O O Hf Hf Hf O O Hf O Hf O O Hf Hf Hf O Hf O O O Hf O O Hf Hf Hf O O O O O O Hf O O Hf O O O O O O O O O O Hf O O Hf Hf O O O O O Lu Lu Lu Pm O O O O O Lu O O Lu O O Lu Pm O O", "tags": "00001001110001000001110011011001110110111000011011000011100110111100100022121212221221212222211121112112212222112212212112211122222111111211111111111111111111111111", "positions_angstrom": [[8.664, 9.329, 6.184], [10.185, 8.838, 6.123], [7.684, 6.596, 6.037], [7.259, 2.282, 8.463], [7.632, 8.952, 11.605], [2.057, 10.131, 6.105], [5.978, 1.662, 7.67], [2.646, 6.361, 11.646], [4.85, 7.623, 11.76], [2.749, 2.324, 9.097], [9.453, 3.037, 5.191], [3.985, 9.291, 7.581], [4.941, 5.082, 6.211], [10.147, 10.243, 9.506], [10.035, 4.465, 7.44], [1.264, 8.725, 8.169], [8.048, 9.364, 7.704], [1.68, 3.224, 8.237], [7.469, 8.053, 8.504], [10.089, 3.79, 13.854], [3.596, 7.317, 9.443], [1.484, 7.468, 11.913], [6.226, 5.941, 5.694], [8.746, 0.332, 5.574], [5.185, 4.346, 9.145], [4.045, 6.581, 10.818], [8.416, 2.32, 7.348], [9.213, 0.695, 10.465], [4.118, 3.171, 9.245], [5.539, 1.998, 6.124], [4.389, 0.881, 5.853], [8.632, 5.245, 10.892], [9.938, 7.457, 9.565], [7.946, 1.422, 9.692], [3.386, 0.126, 6.895], [2.314, 1.85, 10.55], [0.497, 5.058, 9.854], [2.026, 5.938, 6.058], [8.729, 10.152, 11.608], [4.809, 9.278, 11.655], [6.692, 3.678, 9.106], [6.88, 1.986, 5.201], [7.811, 8.13, 5.436], [4.512, 8.522, 8.882], [0.859, 4.606, 8.354], [10.049, 1.824, 11.254], [0.645, 2.717, 14.466], [1.22, 8.806, 6.548], [9.894, 6.09, 10.486], [4.939, 5.286, 10.469], [9.922, 4.499, 5.811], [8.8, 5.603, 5.415], [1.813, 5.718, 7.659], [5.887, 7.891, 8.363], [7.078, 2.727, 14.64], [10.829, 1.108, 14.485], [6.286, 9.711, 12.152], [4.932, 5.23, 7.814], [3.539, 5.602, 5.592], [1.349, 8.689, 10.826], [2.067, 2.914, 13.728], [0.9, 5.006, 5.294], [4.708, 9.607, 10.063], [0.386, 8.799, 9.494], [7.584, 8.356, 10.09], [8.014, 7.811, 12.619], [4.967, 3.49, 5.9], [1.839, 7.519, 5.805], [3.634, 9.953, 12.46], [8.409, 1.913, 5.777], [7.998, 6.759, 7.652], [3.024, 1.074, 8.138], [6.899, 5.545, 21.915], [8.011, 3.796, 21.625], [5.876, 10.656, 19.135], [10.732, 0.293, 21.427], [2.72, 3.339, 17.672], [8.341, 2.046, 23.439], [0.479, 5.551, 17.779], [5.532, 2.043, 23.391], [10.731, 3.788, 21.423], [4.235, 0.293, 23.014], [4.31, 1.669, 19.371], [2.763, 0.292, 21.622], [8.012, 0.298, 21.625], [2.796, 0.345, 19.384], [1.647, 2.042, 21.904], [4.983, 10.516, 17.3], [1.649, 9.043, 21.906], [3.091, 9.044, 23.436], [3.09, 2.045, 23.43], [9.487, 3.793, 23.012], [1.649, 5.542, 21.905], [0.822, 2.345, 17.957], [1.538, 1.875, 19.788], [10.066, 8.795, 17.718], [6.9, 9.047, 21.913], [0.539, 6.371, 15.196], [0.591, 7.452, 18.918], [1.903, 6.014, 19.798], [5.483, 0.296, 21.431], [3.639, 7.396, 19.653], [2.552, 5.301, 17.773], [9.486, 0.295, 23.014], [8.343, 5.544, 23.441], [3.367, 10.201, 16.114], [10.785, 2.044, 23.383], [5.533, 5.544, 23.389], [2.761, 7.293, 21.623], [6.897, 2.046, 21.914], [8.865, 9.206, 15.167], [4.395, 8.693, 15.327], [4.235, 7.292, 23.015], [4.233, 3.793, 23.014], [10.369, 10.12, 15.994], [10.73, 7.292, 21.423], [5.533, 9.042, 23.386], [4.271, 9.309, 19.525], [3.09, 5.543, 23.435], [2.013, 0.585, 17.568], [8.387, 5.963, 14.856], [9.489, 7.293, 23.014], [8.343, 9.049, 23.44], [9.886, 1.137, 17.161], [5.315, 3.619, 19.243], [4.287, 5.521, 18.991], [5.482, 7.293, 21.43], [10.785, 5.541, 23.38], [5.482, 3.793, 21.431], [2.762, 3.795, 21.618], [10.785, 9.038, 23.382], [8.399, 5.319, 17.37], [1.776, 8.92, 19.81], [6.965, 9.009, 19.787], [3.552, 1.077, 14.867], [8.079, 8.41, 18.223], [2.612, 7.445, 17.846], [8.011, 7.296, 21.63], [9.836, 4.962, 15.857], [8.839, 4.95, 19.203], [6.823, 2.018, 19.551], [9.167, 6.964, 19.297], [9.552, 3.189, 18.577], [3.348, 5.501, 15.944], [6.869, 7.694, 16.865], [6.719, 5.426, 16.102], [6.467, 9.63, 15.728], [2.509, 7.362, 15.102], [3.737, 3.245, 15.352], [6.945, 5.051, 19.732], [1.614, 9.195, 15.746], [5.837, 3.832, 14.75], [8.184, 3.403, 15.702], [1.469, 8.12, 13.361], [8.974, 3.48, 12.028], [0.073, 6.622, 11.914], [0.721, 3.289, 16.023], [7.898, 2.047, 17.43], [6.817, 1.318, 15.447], [6.011, 3.653, 17.453], [9.539, 7.483, 13.92], [1.979, 0.869, 12.417], [7.484, 10.337, 17.688], [7.497, 2.602, 13.12]]}, "notes_on_the_results": {"known_limit": "Where our DFT code holds a lanthanide's 4f shell in the core, it uses pslibrary's PAW files with an added f projector. That projector was set by agreement with VASP, so a repeat in VASP isn't wholly independent. "}, "run_times": ["melt and quench of 2 cells with the learned potential PET-MAD, 64 runs (164 atoms): 2,552 to 5,030 s each on 4 vCPUs (AMD EPYC, Intel Xeon).", "r²SCAN relaxation in our DFT code, 128 runs (164 atoms): 147 to 1,136 s each on 16 vCPUs (AMD EPYC, Intel Xeon).", "HSE06 single point in our DFT code, 4 runs (164 atoms): 464 to 1,301 s each on 16 vCPUs (AMD EPYC, Intel Xeon)."]}